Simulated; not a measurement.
{"formula": "Hf3Co6Ga2", "space_group": "Im-3m", "property": "orbital make-up of the electronic states", "method": {"name": "r²SCAN, with Löwdin's projections of the states", "program": "our DFT code", "known_error": "In our tests on 61 crystals, our DFT code and VASP agreed within 0.05 eV on a centre and 1 point on a share nine times in ten, but another choice of orbitals often changes a share by 10 to 60% of itself, and typically moves a centre by 0.1 eV, or by 0.3 for an early metal's d and 0.7 for a metal's p."}, "notes": ["Our DFT code projects the states on free atoms' orbitals, made orthogonal by Löwdin's method, and our own script averages over energy, so counts and shares are approximate.", "A shell's centre is the mean energy of the middle 80% of its filled states, over all its element's atoms, and its marks are the means around their 10% and 90% points. Its count includes its share of the bonds, so a formally empty shell has one too.", "Energies are from the Fermi level, and states are counted down to −12 eV, or −17 for Hf 5d, Ga 4s and Ga 4p. A shell may have gaps between its marks, so its centre is a mean and needn't be a level. Weight in a distant band can pull a mark far out, and the centre too.", "Densities of states are of both spins, and are converged to about 5%, except beside narrow peaks and in dips. Those at the Fermi level are averaged over about 0.1 eV, so beside a steep edge they take in its tail.", "The rest of the states lies in shells that aren't named, such as most elements' outer s, or in no orbital, as between the atoms. Most metals' empty p shells aren't projected on, so their neighbours' counts and shares take in part of that weight.", "These states are calculated without spin–orbit coupling, which would split Hf 5d.", "The remaining notes are on the crystal's structure and ground state.", "r²SCAN puts the magnetic metals Cr, Fe and Co too low in energy beside many of their compounds, so one that has been made can seem unstable, most of all where that element is among its competing phases.", "r²SCAN can give a metal moments that are too large, or that the real one lacks, and can choose the wrong order."], "values": {"filled_shells": {"Hf 5d": {"electrons_per_atom": 3.1, "centre_eV": -2.49, "lower_mark_eV": -5.6, "upper_mark_eV": -0.5}, "Co 3d": {"electrons_per_atom": 7.8, "centre_eV": -2.4, "lower_mark_eV": -4.2, "upper_mark_eV": -0.8}, "Ga 4s": {"electrons_per_atom": 1.2, "centre_eV": -7.67, "lower_mark_eV": -9.3, "upper_mark_eV": -3.3}, "Ga 4p": {"electrons_per_atom": 2.7, "centre_eV": -3.67, "lower_mark_eV": -6.1, "upper_mark_eV": -1.0}}, "states_at_the_fermi_level_per_eV_per_atom": 1.1, "mean_states_per_eV_per_atom_in_ranges_from_the_fermi_level": {"−1.5 to 0 eV": 0.93, "−0.3 to 0 eV": 0.61, "0 to 0.3 eV": 1.06, "0 to 1.5 eV": 0.82}, "shares_at_the_fermi_level_percent": {"Co 3d": 59, "Hf 5d": 26, "Ga 4p": 7, "the rest": 8}, "states_at_the_fermi_level_per_eV_per_atom_of_its_element": {"Hf 5d": 1.03, "Co 3d": 1.19, "Ga 4s": 0.015, "Ga 4p": 0.43}}, "structure": {"cell": {"a": 8.514}, "sites": [["Hf", "12e", 0.2838, 0, 0], ["Co", "24h", 0, 0.3429, 0.3429], ["Ga", "8c", 0.25, 0.25, 0.25]], "relaxed_in": "r²SCAN", "starting_structure": "a calculated one from the Alexandria database"}, "ground_state": {"method": "r²SCAN", "program": "our DFT code", "energy_above_hull_meV_per_atom": 95, "magnetic_order": "ferromagnetic"}, "notes_on_the_results": {"notes": ["Within 1.5 eV of the Fermi level the density of states, per eV and atom and averaged over about 0.1 eV, is highest (1.33) at −1.35 eV. Within 1.5 eV of the Fermi level it is lowest (0.40) at −0.25 eV."]}, "run_times": {"this_property": ["Our DFT code, r²SCAN single point with density of states (22 atoms, 6×6×6 k-mesh, 11×11×11 k-mesh for the density of states, spin-polarised): 3.3 min on 16 vCPUs (Intel Xeon)."]}}